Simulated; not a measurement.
{"formula": "Cd4P2I3", "space_group": "Pbca", "property": "relaxed structure and ground state", "method": {"name": "SCAN", "program": "VASP 6.6.1", "in_general": "The crystal is relaxed with density functional theory in VASP, a plane-wave PAW code, using SCAN, a meta-GGA functional, with spin. DFT starts from a learned potential's guess (PET-MAD or PET-OMat) where that lies near the starting structure, and from the starting structure too where the guess goes far. A few collinear magnetic orders are tried wherever a moment survives, and the relaxation keeps the starting symmetry unless such an order lowers it. All this is at 0 K, for perfectly ordered crystals, without zero-point energy, spin–orbit coupling, a Hubbard U or long-range dispersion forces. VASP gives the energies, forces and stresses, and our own optimiser moves the atoms and the cell, with the stress corrected for the finite cutoff.", "caveats": ["Spin–orbit coupling, which is left out, may narrow this gap. In our tests on 207 iodides, pooled over methods from PBE and r²SCAN to hybrids and G₀W₀, it took 0.2 eV off the gap in the median, and up to 0.5."]}, "values": {"volume_Å3_per_atom": 29.15, "density_g_per_cm3": 5.65, "formation_energy_eV_per_atom": -0.41, "band_gap_eV": 1.91, "least_direct_gap_eV": 1.93, "magnetic_order": "none"}, "structure": {"cell": {"a": 12.654, "b": 13.002, "c": 12.757}, "sites": [["Cd", "8c", 0.0417, 0.2145, 0.0698], ["Cd", "8c", 0.0864, 0.0603, 0.791], ["Cd", "8c", 0.0934, 0.5162, 0.9305], ["Cd", "8c", 0.2032, 0.589, 0.5749], ["P", "8c", 0.0526, 0.5469, 0.4517], ["P", "8c", 0.0963, 0.1032, 0.598], ["I", "8c", 0.0636, 0.7439, 0.6758], ["I", "8c", 0.1829, 0.0752, 0.2472], ["I", "8c", 0.2474, 0.679, 0.93]], "relaxed_in": "SCAN", "starting_structure": "a measured one from the Crystallography Open Database", "before_relaxation": {"space_group": "Pbca", "cell": {"a": 12.654, "b": 12.89, "c": 12.725}, "sites": [["Cd", "8c", 0.041, 0.2146, 0.0735], ["Cd", "8c", 0.0881, 0.0579, 0.7902], ["Cd", "8c", 0.0947, 0.5178, 0.9304], ["Cd", "8c", 0.2032, 0.5928, 0.5745], ["P", "8c", 0.0531, 0.5476, 0.452], ["P", "8c", 0.0964, 0.102, 0.5982], ["I", "8c", 0.0631, 0.7485, 0.676], ["I", "8c", 0.1828, 0.0748, 0.247], ["I", "8c", 0.2471, 0.6812, 0.9296]]}}, "measured": ["Measured at an unlisted temperature: a = 12.654 Å, b = 12.890 Å and c = 12.725 Å (Rebbah et al., Acta Crystallographica B, 1980; COD 1001135). The relaxed volume is 1.1% larger. In the measured cell, the relaxed fractional coordinates put every atom within 0.06 Å of its measured place."], "notes_on_the_results": {"notes": ["Relaxed Cd₄P₂I₃: space group Pbca, 72 atoms in the primitive cell, 29.15 Å³ per atom, 5.65 g/cm³", "Neighbours: Cd1 has 2 P at 2.49 and 2.50 Å (167° apart) and 4 I at 3.24 to 3.55 Å [1 more I at 3.91 Å]. Cd2 has 2 P at 2.52 and 2.53 Å (158° apart) and 3 I (1 at 3.08, 1 at 3.15 and 1 at 3.46 Å) [1 more I at 3.87 Å]. Cd3 has 2 P at 2.64 and 2.68 Å, 2 I at 2.86 and 2.88 Å and 1 Cd at 2.98 Å [CdP₂I₂ tetrahedron, angles 92 to 115°]. Cd4 has 2 P at 2.53 and 2.56 Å (146° apart), 3 I (1 at 2.97, 1 at 3.08 and 1 at 3.58 Å) and 1 Cd at 3.45 Å [1 more I at 3.99 Å]. P1 has 1 P at 2.19 Å and 3 Cd (1 at 2.50, 1 at 2.52 and 1 at 2.53 Å). P2 has 5 Cd at 2.49 to 2.68 Å. I1 has 4 Cd at 2.97 to 3.55 Å. I2 and I3 have 4 Cd at 2.86 to 3.58 Å.", "Formation energy: −0.410 eV per atom, from hcp Cd (space group P6_3/mmc), black P (space group Cmce; measured enthalpies usually start from red P or else from white P, which lies higher) and solid I₂ (space group Cmce).", "Magnetism: no moments survive from a start with parallel spins.", "Band gap (SCAN): 1.91 eV, indirect, from a point near k = (0.33, 0, 0.5) to Γ. At their nearest, the two edges' k-points lie 0.30 Å⁻¹ apart. The least direct gap is 1.93 eV, at Γ. Spin–orbit coupling, which is left out, may narrow this gap. In our tests on 207 iodides, pooled over methods from PBE and r²SCAN to hybrids and G₀W₀, it took 0.2 eV off the gap in the median, and up to 0.5. Here k is in the reciprocal axes of the conventional cell."]}, "run_times": {"this_calculation": ["The learned potential PET-MAD, first guess at the structure, which DFT may not use (72 atoms): 16 s on 4 vCPUs (AMD EPYC).", "VASP, SCAN single point, 2 runs (72 atoms): 33 min (2 k-points, spin-polarised, light settings) and 46 min (3×3×3 k-mesh) on 16 vCPUs (Intel Xeon).", "The learned potential PET-OMat, finite-difference Hessian to precondition DFT's relaxation (72 atoms): 18 s on 4 vCPUs (AMD EPYC).", "VASP, SCAN relaxation (72 atoms, 2 k-points, 5 steps): 55 min on 16 vCPUs (Intel Xeon).", "VASP, SCAN single point with band energies (72 atoms, 4 k-points, bands at 70 k-points): 4.1 h on 16 vCPUs (Intel Xeon).", "Together these used 101 vCPU-hours."]}}